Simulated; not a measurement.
{"formula": "CuSbS2", "space_group": "Pnma", "property": "the electronic and static permittivities, Born charges and optical vibrations at Γ", "method": {"name": "the dielectric response, starting from the crystal as relaxed in r²SCAN0", "program": "our DFT code", "as_run": ["Our DFT code calculated the response to a field and the vibrations at Γ by perturbation theory in r²SCAN0, for the relaxed crystal. The force constants come from a coarser k-mesh than usual, and are corrected by the change that r²SCAN shows between the two."], "in_general": "Perturbation theory gives the electronic permittivity and, except in most magnets, the Born charges. Where it can't take the ground state's functional, another stands in. Harmonic vibrations give the ions' part. Against measurements, r²SCAN's electronic permittivity was typically 5% off (HSE06's 2%), at worst 31% high or 66% low, and the top frequency 3%. Across 120 crystals, r²SCAN's static permittivity was typically 4% off below 20, and 21% above. Our DFT code gives the electrons' response and force constants. A repeat uses VASP. Our own scripts take slopes where runs give only forces or Berry phases, impose symmetry and sum rules, find the modes, and apply Gonze and Lee's formulas."}, "notes": ["Our DFT code calculated the response to a field and the vibrations at Γ by perturbation theory in r²SCAN0, for the relaxed crystal. The force constants come from a coarser k-mesh than usual, and are corrected by the change that r²SCAN shows between the two."], "caution": "Some of these results are doubtful; see the notes after them.", "structure": {"cell": {"a": 6.051, "b": 3.786, "c": 14.684}, "sites": [["Cu", "4c", 0.2462, 0.25, 0.1732], ["Sb", "4c", 0.2691, 0.25, 0.9317], ["S", "4c", 0.1283, 0.25, 0.3235], ["S", "4c", 0.3794, 0.25, 0.5978]], "relaxed_in": "r²SCAN0", "starting_structure": "a measured one from the Crystallography Open Database"}, "values": {"electronic_permittivity": null, "static_permittivity": null, "refractive_index": null, "birefringence": null, "lowest_optical_vibration_at_Γ_in_cm⁻¹": null, "highest_vibration_at_Γ_without_the_longitudinal_shift_in_cm⁻¹": null, "highest_vibration_at_Γ_with_the_longitudinal_shift_in_cm⁻¹": null}, "notes_on_the_results": {"notes": ["This tool's values are printed only as calculated, and are too unsure to count as results. The response to a field didn't converge with the k-points of our usual mesh, and a run on a finer one gave no result.", "Electronic permittivity ε∞, with the ions held: 7.93 along a, 8.98 along b and 7.90 along c, with a mean of 8.27. Well below the gap and above the vibrations, the mean gives a refractive index of 2.876, and the birefringence is 0.186. Light that passes straight through the layers has indices of 2.817 and 2.996, which differ by 0.179.", "Born charges in e, as means over directions: Cu +0.80, Sb +3.39 (principal values +1.92, +3.57 and +4.67), S1 −1.98 (principal values −3.41, −1.70 and −0.84), S2 −2.20 (principal values −2.67, −2.02 and −1.91).", "Static permittivity, with the ions free and the cell held: 10.3 along a, 23.9 along b and 12.1 along c, with a mean of 15.4. For a field straight across the layers it is 12.1. Of the 7.16 that the ions add to the mean, 2.46 comes from the vibration at 213 cm⁻¹ (kinetic energy 72% S and 18% Cu), 2.37 from that at 69 cm⁻¹ (50% Cu, 38% Sb and 11% S) and 1.02 from that at 170 cm⁻¹ (76% S and 22% Sb). The polar vibrations' mean frequency, weighted by what each adds and taken over inverse squares, is 108 cm⁻¹.", "Optical vibrations at Γ, without the longitudinal shift, run from 37 to 363 cm⁻¹, and number 45. The lowest one's kinetic energy is 71% Sb, 17% S and 12% Cu, and the highest one's 86% S and 14% Sb. With the field that a long polar wave brings, the highest frequency in any direction is 379 cm⁻¹."], "on_the_method": {"caveats": ["This tool's values are printed only as calculated, and are too unsure to count as results."]}}, "run_times": {"this_calculation": ["Our DFT code, r²SCAN0 DFPT Γ-point phonons with their ground state (16 atoms, 18 k-points): 21 min on 32 vCPUs (AMD EPYC).", "Our DFT code, r²SCAN DFPT Γ-point phonons with their ground state, 2 runs (16 atoms): 96 s (18 k-points) and 6.0 min (80 k-points) on 16 vCPUs (AMD EPYC).", "Our DFT code, r²SCAN0 single point (16 atoms, 24 k-points): 61 s on 16 vCPUs (AMD EPYC).", "Our DFT code, r²SCAN0 DFPT permittivity and Born charges with their ground state (16 atoms, 24 k-points): 9.0 min on 32 vCPUs (Intel Xeon).", "Our DFT code, r²SCAN DFPT permittivity and Born charges with their ground state, 2 runs (16 atoms): 1.9 min (24 k-points) and 9.5 min (80 k-points, 448-point k-mesh for the field's response in a reduced basis) on 16 vCPUs (Intel Xeon).", "Our DFT code, r²SCAN0 DFPT permittivity and Born charges with their ground state, unfinished (16 atoms, 108 k-points): 10 h on 32 vCPUs (AMD EPYC).", "Together these used 341 vCPU-hours."]}}